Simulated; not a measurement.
{"formula": "CaNiPtO4", "space_group": "Imma", "property": "magnetic ordering temperature, exchange couplings and magnons", "method": {"name": "r²SCAN+U (U = 2.4 eV on Ni) fit to collinear orders' energies, with a classical Monte Carlo", "program": "The DFT code and UppASD 6.0.2", "known_error": "On oxides and fluorides with a U it was mostly too low, and came within a quarter of the measured ordering temperature for 7 of 9 in our first test but only 1 of 11 in a second, where it gave 0.1 to 2 times the measured one, and it was far too high for a ferromagnetic iodide."}, "notes": ["The couplings are from the energies of collinear orders, with the relaxed crystal held. 15 runs were made, in cells of up to 28 atoms. The k-meshes have 24 to 48 points.", "The magnons are from linear spin-wave theory without anisotropy.", "The Curie–Weiss temperature is much rougher than an ordering temperature, and can have the wrong sign where couplings compete.", "A coupling's neighbours are the number of such pairs that an atom of its first site has, on average.", "With the same couplings, quantum spins S would have mean-field and Curie–Weiss temperatures (S + 1)/S times as large as these classical ones.", "With a U the couplings and magnons may still be too strong. Classical spins order too low, which can hide that in the temperature.", "The values leave out spin–orbit coupling.", "The remaining notes are on the crystal's structure and ground state.", "In our tests on oxides of divalent Mn or Ni, the gap in r²SCAN with a U was mostly too narrow, by up to 1.8 eV.", "r²SCAN+U can choose the wrong magnetic order, or give one to a crystal that really has none."], "structure": {"cell": {"a": 6.098, "b": 6.235, "c": 9.171}, "sites": [["Ca", "4e", 0, 0.25, 0.6374], ["Ni", "4c", 0.25, 0.25, 0.25], ["Pt", "4a", 0, 0, 0], ["O", "8h", 0, 0.0282, 0.2206], ["O", "8i", 0.2129, 0.25, 0.0159]], "relaxed_in": "r²SCAN+U (U = 2.4 eV on Ni)", "starting_structure": "a calculated one from the Alexandria database"}, "values": {"neel_temperature_K": null, "mean_field_temperature_K": 18, "curie_weiss_temperature_K": 6.4, "model_keeps_the_order": true, "magnon_bandwidth_meV": 11, "fastest_magnon_speed_km_per_s": 1.0, "slowest_magnon_speed_km_per_s": 0.14, "mean_spins_with_what_they_induce_μB": {"Ni": 2.0}, "chief_couplings": [{"pair": "Ni–Ni", "distance_Å": 3.05, "neighbours": 2, "spins": "parallel", "J_meV": 2.41}, {"pair": "Ni–Ni", "distance_Å": 5.54, "neighbours": 4, "spins": "opposed", "J_meV": -0.02}, {"pair": "Ni–Ni", "distance_Å": 6.1, "neighbours": 2, "spins": "parallel", "J_meV": -0.77}, {"pair": "Ni–Ni", "distance_Å": 6.23, "neighbours": 2, "spins": "parallel", "J_meV": -0.06}, {"pair": "Ni–Ni", "distance_Å": 6.33, "neighbours": 4, "spins": "opposed", "J_meV": -0.35}, {"pair": "Ni–Ni", "distance_Å": 6.33, "neighbours": 4, "spins": "opposed", "J_meV": -0.01}]}, "ground_state": {"method": "r²SCAN+U", "program": "dft", "energy_above_hull_meV_per_atom": 66, "magnetic_order": "antiferromagnetic"}, "notes_on_the_results": {"notes": ["They are fitted to E = −Σ J e·e over pairs of unit vectors, so a positive J favours parallel spins. There are 7 couplings, out to 6.9 Å, which take in those of longer bonds. Of the couplings, 1 is too small to tell from none, and taken as none. The fit misses the energies by 0.01 meV per spin, where those energies span 6.2 meV per spin.", "All of one atom's couplings add up to: Ni +4.66 meV. In such a sum each counts as positive where it favours this order. In the model, parallel spins lie 1.5 meV per spin above this order, with the structure held.", "In the model this order is stable against every small turn, so no spiral, canting or other order lies lower.", "In a classical Monte Carlo (UppASD) it orders at 7.5 K, against 18 K in mean field. In one direction the order has next to no stiffness, so the Monte Carlo's figure depends much on the shape of the sample that was simulated, and isn't given as a value."]}, "run_times": {"this_property": ["r²SCAN+U single point, 12 runs (spin-polarised): from 12 s (14 atoms, 48 k-points) to 52 s (28 atoms, 24 k-points) on 4 vCPUs (AMD EPYC), summing to 5.6 min.", "r²SCAN+U single point, 3 runs (28 atoms, spin-polarised): from 12 s to 20 s (both of those: 30 k-points) on 16 vCPUs (AMD EPYC), summing to 47 s.", "UppASD, classical Heisenberg Monte Carlo temperature scan with the model's ground state and spin waves (4 spins and 36 couplings per cell, supercells of some thousands of spins): 40 s on 16 vCPUs (AMD EPYC).", "Together these used 46 vCPU-minutes."]}}